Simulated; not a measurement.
{"formula": "RuRh3Pt12", "space_group": "P4/mmm", "property": "electric field gradients and quadrupole couplings", "method": {"name": "r²SCAN", "program": "dft", "known_error": "In our tests on 74 crystals, none a known magnet or with a U, 83 quadrupole couplings lay typically 10% from the measured ones, but small ones can be far off, and in four salts with nearly degenerate d orbitals Fe's Mössbauer splittings were mostly 1.6 to 3 times too large."}, "notes": ["Spin–orbit coupling is left out, which can move the gradients at and beside Pt. In our tests it moved some heavy elements' by next to nothing, and Bi's in Bi₂Se₃ by over half.", "The gradients are those of the magnetic state, whose order, uneven filling of the orbitals or slight distortion can give a site a gradient or an asymmetry that the structure's symmetry forbids.", "The remaining notes are on the crystal's structure and ground state.", "The magnetic orders were compared without spin–orbit coupling, which is strong on Ru, and can change which is lowest.", "r²SCAN can give a metal moments that are too large, or that the real one lacks, and can choose the wrong order."], "caution": "Some of these results are doubtful; see the notes after them.", "structure": {"cell": {"a": 3.912, "c": 15.619}, "sites": [["Ru", "1a", 0, 0, 0], ["Rh", "1b", 0, 0, 0.5], ["Rh", "2g", 0, 0, 0.2507], ["Pt", "1c", 0.5, 0.5, 0], ["Pt", "1d", 0.5, 0.5, 0.5], ["Pt", "2h", 0.5, 0.5, 0.2499], ["Pt", "4i", 0, 0.5, 0.1242], ["Pt", "4i", 0, 0.5, 0.3752]], "relaxed_in": "r²SCAN", "starting_structure": "a calculated one from the Alexandria database"}, "values": {"sites": null}, "ground_state": {"method": "r²SCAN", "program": "dft", "energy_above_hull_meV_per_atom": 21, "magnetic_order": "antiferromagnetic"}, "notes_on_the_results": {"notes": ["The gradients are for atoms at rest. Vzz is the tensor's principal value of largest size, in 10²¹ V/m², and η its asymmetry. A site's number counts its element's sites in the structure's order. None is given as a value, since a gradient at Pt didn't settle.", "At Pt1, Vzz = −1.58 along c and η = 0.70. A coarser mesh of k-points changes it by 12%.", "The gradient at Pt2 didn't settle, since its Vzz of about −1.21 changes by 0.52 on a coarser mesh of k-points.", "The gradient at Pt3 didn't settle, since its Vzz of about −1.45 changes by 0.37 on a coarser mesh of k-points.", "At Pt4, Vzz = −1.56 to −1.00 at right angles to c and η = 0.04. A coarser mesh of k-points changes it by 25%.", "The gradient at Pt5 didn't settle, since its Vzz of about −1.35 changes by 0.39 on a coarser mesh of k-points.", "By Löwdin's projections, Pt1's d orbitals hold 8.90 electrons, and dxy + dx²−y² − (dxz + dyz)/2 − dz² is +0.01, with z along the axis of Vzz; Pt4's d orbitals hold 8.90 electrons, and dxy + dx²−y² − (dxz + dyz)/2 − dz² is 0.00, with z along the axis of Vzz. These counts move charge from anions to cations, so they compare only between sites with like neighbours, and to about 0.03 electron. A positive imbalance makes Vzz more positive, but uneven p orbitals, which aren't counted, often outweigh it.", "Vzz at other sites: Ru +1.01, Rh1 +0.18 (with η = 0.84, so of unsure sign), Rh2 +0.79. Vzz at Rh1 is unsure, since it changes much with the k-points.", "At another element's site that isn't called unsure, a coarser mesh of k-points may change the gradient by up to a quarter, or by 0.04 × 10²¹ V/m² where it is small."]}, "run_times": {"this_property": ["r²SCAN single point with electric field gradients, 2 runs (32 atoms, spin-polarised, 800 eV cutoff): 4.5 min (112 k-points) and 5.2 min (200 k-points) on 16 vCPUs (AMD EPYC).", "r²SCAN single point (32 atoms, 432 k-points, spin-polarised): 7.7 min on 16 vCPUs (Intel Xeon).", "Together these used 4.6 vCPU-hours."]}}